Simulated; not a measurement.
{"series": "Core levels after adsorption of compounds of B on TiN(111), with a full layer of NH in the places of the next N", "what_changes": "the ligands", "about": "These values are gathered from the members' own records, and the series may have further members that aren't given here. A pair of members is compared in the methods that have both. The methods disagree on it if two put it in opposite orders, each by more than any stated margin, and it's otherwise too close to tell if one is within that margin. Signs are counted likewise. A percentage is null where the mean size is within the margin. Agreement between methods doesn't show that they're right.", "quantities": [{"quantity": "B 1s binding energy from the Fermi level, in eV", "methods_and_checks": ["Plane-wave PAW DFT in VASP 6.6.1, as the difference of total energies with and without a core hole, corrected on a surface for the hole's periodic images. Each functional takes the same structure, which r²SCAN+rVV10 in our DFT code relaxed, mostly from a learned potential's proposal. Each element's binding energies are tied to one measured line, so the functionals' agreement on their size shows little, and it's their changes between members that test them. The runs have a frozen core, and on our test molecules r²SCAN's 2p shifts of Al, Si, P and S were on average 6 to 7% larger than all-electron PySCF's, by up to 0.6 eV, and some metals' were off by as large a share or more. A small shift whose initial- and final-state parts nearly cancel can be off by a larger one. A member with unlike atoms of an element gives the sort that its note names. Unless the quantity names an element, that atom can be of another element from one member to the next, as the one that binds comes first. Outside metals each face has its own zero, its vacuum level, so a change of binding energy between faces includes that of their potentials, and spectra wouldn't show it as it stands. Members can differ in their site and coverage, and their own records have the known errors."], "members": [{"member": "BF3", "note": "1s of B in BF3, bonded to 3 F, and to N of the surface; its sort is unchecked against measurements", "r²SCAN": 193.29, "RPBE": 193.3, "PBEsol": 193.19}, {"member": "BCl3", "note": "1s of B in BCl3, bonded to 3 Cl, and to N of the surface; its own record has a doubt; its sort is unchecked against measurements", "r²SCAN": 192.49, "RPBE": 192.58, "PBEsol": 192.51}], "agreement": {"margin": 0.1, "all methods": {"on_each_member's_sign": {"agree": 2, "disagree": 0}, "on_each_pair's_order": {"agree": 1, "disagree": 0}}, "RPBE against r²SCAN": {"on_each_member's_sign": {"agree": 2, "disagree": 0}, "on_each_pair's_order": {"agree": 1, "disagree": 0}, "mean_difference": 0.05, "mean_absolute_difference_as_percent_of_the_mean_size": 0.0, "mean_absolute_difference_in_changes_between_members_as_percent_of_their_mean_size": 10.0}, "PBEsol against r²SCAN": {"on_each_member's_sign": {"agree": 2, "disagree": 0}, "on_each_pair's_order": {"agree": 1, "disagree": 0}, "mean_difference": -0.04, "mean_absolute_difference_as_percent_of_the_mean_size": 0.0, "mean_absolute_difference_in_changes_between_members_as_percent_of_their_mean_size": 15.0}}}, {"quantity": "shift of the named atom's line from the free molecule's, in eV", "methods_and_checks": ["Plane-wave PAW DFT in VASP 6.6.1, as the difference of total energies with and without a core hole, corrected on a surface for the hole's periodic images. Each functional takes the same structure, which r²SCAN+rVV10 in our DFT code relaxed, mostly from a learned potential's proposal. Each element's binding energies are tied to one measured line, so the functionals' agreement on their size shows little, and it's their changes between members that test them. The runs have a frozen core, and on our test molecules r²SCAN's 2p shifts of Al, Si, P and S were on average 6 to 7% larger than all-electron PySCF's, by up to 0.6 eV, and some metals' were off by as large a share or more. A small shift whose initial- and final-state parts nearly cancel can be off by a larger one. A member with unlike atoms of an element gives the sort that its note names. Unless the quantity names an element, that atom can be of another element from one member to the next, as the one that binds comes first. Outside metals each face has its own zero, its vacuum level, so a change of binding energy between faces includes that of their potentials, and spectra wouldn't show it as it stands. Members can differ in their site and coverage, and their own records have the known errors."], "members": [{"member": "BF3", "note": "1s of B in BF3, bonded to 3 F, and to N of the surface; counted from free BF3's B bonded to 3 F; its sort is unchecked against measurements", "r²SCAN": -7.19, "RPBE": -7.08, "PBEsol": -7.02}, {"member": "BCl3", "note": "1s of B in BCl3, bonded to 3 Cl, and to N of the surface; counted from free BCl3's B bonded to 3 Cl; its own record has a doubt; its sort is unchecked against measurements", "r²SCAN": -5.06, "RPBE": -5.01, "PBEsol": -4.93}], "agreement": {"margin": 0.1, "all methods": {"on_each_member's_sign": {"agree": 2, "disagree": 0}, "on_each_pair's_order": {"agree": 1, "disagree": 0}}, "RPBE against r²SCAN": {"on_each_member's_sign": {"agree": 2, "disagree": 0}, "on_each_pair's_order": {"agree": 1, "disagree": 0}, "mean_difference": 0.08, "mean_absolute_difference_as_percent_of_the_mean_size": 1.3, "mean_absolute_difference_in_changes_between_members_as_percent_of_their_mean_size": 2.8}, "PBEsol against r²SCAN": {"on_each_member's_sign": {"agree": 2, "disagree": 0}, "on_each_pair's_order": {"agree": 1, "disagree": 0}, "mean_difference": 0.15, "mean_absolute_difference_as_percent_of_the_mean_size": 2.4, "mean_absolute_difference_in_changes_between_members_as_percent_of_their_mean_size": 1.9}}}, {"quantity": "shift from the substrate's own line, of a surface atom that the species has changed, in eV", "methods_and_checks": ["Plane-wave PAW DFT in VASP 6.6.1, as the difference of total energies with and without a core hole, corrected on a surface for the hole's periodic images. Each functional takes the same structure, which r²SCAN+rVV10 in our DFT code relaxed, mostly from a learned potential's proposal. Each element's binding energies are tied to one measured line, so the functionals' agreement on their size shows little, and it's their changes between members that test them. The runs have a frozen core, and on our test molecules r²SCAN's 2p shifts of Al, Si, P and S were on average 6 to 7% larger than all-electron PySCF's, by up to 0.6 eV, and some metals' were off by as large a share or more. A small shift whose initial- and final-state parts nearly cancel can be off by a larger one. A member with unlike atoms of an element gives the sort that its note names. Unless the quantity names an element, that atom can be of another element from one member to the next, as the one that binds comes first. Outside metals each face has its own zero, its vacuum level, so a change of binding energy between faces includes that of their potentials, and spectra wouldn't show it as it stands. Members can differ in their site and coverage, and their own records have the known errors."], "members": [{"member": "BF3", "note": "1s of surface N bonded to H and 3 Ti, and to B of the species; its sort is unchecked against measurements", "r²SCAN": -0.03, "RPBE": -0.1, "PBEsol": -0.15}, {"member": "BCl3", "note": "1s of surface N bonded to H and 3 Ti, and to B of the species; its own record has a doubt; its sort is unchecked against measurements", "r²SCAN": 0.3, "RPBE": 0.22, "PBEsol": 0.16}], "agreement": {"margin": 0.1, "all methods": {"on_each_member's_sign": {"agree": 1, "disagree": 0, "too_close_to_tell": 1}, "on_each_pair's_order": {"agree": 1, "disagree": 0}}, "RPBE against r²SCAN": {"on_each_member's_sign": {"agree": 1, "disagree": 0, "too_close_to_tell": 1}, "on_each_pair's_order": {"agree": 1, "disagree": 0}, "mean_difference": -0.075, "mean_absolute_difference_as_percent_of_the_mean_size": 45.5, "mean_absolute_difference_in_changes_between_members_as_percent_of_their_mean_size": 3.0}, "PBEsol against r²SCAN": {"on_each_member's_sign": {"agree": 1, "disagree": 0, "too_close_to_tell": 1}, "on_each_pair's_order": {"agree": 1, "disagree": 0}, "mean_difference": -0.13, "mean_absolute_difference_as_percent_of_the_mean_size": 78.8, "mean_absolute_difference_in_changes_between_members_as_percent_of_their_mean_size": 6.1}}}]}